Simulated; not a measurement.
{"material": "amorphous Ca₀.₅Ti₀.₅O₁.₀₉N₀.₂₇ on 4H-SiC", "family": "amorphous insulators on GaN and silicon carbide", "design": {"channel": "4H-SiC", "host": "Ti", "guest": "Ca", "share": 0.5, "nitrogen": 0.2}, "what": "one periodic stack of amorphous Ca₀.₅Ti₀.₅O₁.₀₉N₀.₂₇ and 4H-SiC(0001), with two interfaces", "formula": "Ca22Ti22C120H24N14O57Si120", "method": "Quenched from the melt with the learned potential PET-MAD, and partly relaxed in r²SCAN with the channel's inner planes held. The barriers use this stack's line-up, HSE06 edges for the channel, and dielectric-dependent PBE0 edges for the vibrating glass. The channel is two mirrored halves, whose backs are capped with hydrogen and face each other across a gap.", "check_against_measurements": {"summary": "Barriers for holes were compared with 18 photoemission values from three groups, mostly of simple oxides on GaN. A change of insulator within one group's values was 0.63 eV off, against 1.03 eV for predicting no change, but among the metal oxides alone it was hardly better than predicting no change. Barriers for electrons failed the same check (1.6 eV off, no better than no change), and oxynitrides, the interface's own dipole and the other properties are unchecked.", "properties": {"barrier for holes": {"bar": "missed, with an error in a change of 0.63 eV, where 0.5 was allowed and predicting no change gives 1.03", "least_change_taken_as_resolved": "0.65 eV"}}, "failed": {"barrier for electrons": "an error in a change of 1.63 eV, against a bar of 0.50 and 1.60 for predicting no change"}}, "known_limit": "Against 12 measured cases on GaN and SiC, ten of this method's conduction edges were within about 0.8 eV, as often high as low. MgO's was about 3 eV too low, and that of an oxide of Al and Ti 1.5 eV too high. So a change in the barrier for electrons between insulators was no better than predicting none.", "caveats": ["By our own rule, a cell is partly crystallised if its cations' strongest Bragg peak is over half a perfect crystal's. Glassy ones have 0.15 to 0.4 of it, and some lie between.", "The hybrid's gaps of these glasses can miss those of real films by about 2 eV either way. Silica's is 9.9 eV against a measured 8.9 (Afanas'ev and Stesmans, 2000), and MgO's barriers on GaN are 2.3 eV for holes and 0.1 for electrons, against a measured 1.2 and 2.8 (Supardan and colleagues, 2019)."], "quench_ps": 13.8, "partly_crystallised": false, "strongest_bragg_peak_of_the_cations": 0.213, "barriers_ev": {"electrons": -0.044, "holes": 1.488}, "r2scan_gap_at_one_k_point_ev": 1.487, "largest_force_left_ev_angstrom": 0.263, "structure_from_learned_potential": {"lattice_angstrom": [[9.228, 5.328, 0.0], [-9.228, 5.328, 0.0], [0.0, 0.0, 46.83]], "sites_fractional": [["Si", 0.9953, 0.5073, 0.5848], ["Si", 0.1689, 0.8356, 0.5856], ["Si", 0.9998, 0.0066, 0.5844], ["Si", 0.168, 0.3403, 0.5874], ["Si", 0.3336, 0.6708, 0.5871], ["Si", 0.3302, 0.1669, 0.5866], ["Si", 0.5004, 0.5071, 0.5862], ["Si", 0.672, 0.8424, 0.5861], ["Si", 0.4989, 0.0009, 0.5852], ["Si", 0.6664, 0.3438, 0.5856], ["Si", 0.8377, 0.6758, 0.5849], ["Si", 0.8358, 0.1756, 0.5851], ["C", 0.167, 0.6699, 0.5721], ["C", 0.3338, 0.0026, 0.572], ["C", 0.1671, 0.1727, 0.5724], ["C", 0.3333, 0.5048, 0.5725], ["C", 0.5023, 0.8364, 0.5725], ["C", 0.4976, 0.3367, 0.5728], ["C", 0.669, 0.6738, 0.5726], ["C", 0.8341, 0.0076, 0.5714], ["C", 0.6663, 0.1731, 0.5734], ["C", 0.8304, 0.5059, 0.5708], ["C", 0.0043, 0.8404, 0.572], ["C", 0.0013, 0.3404, 0.5726], ["Si", 0.167, 0.6672, 0.5317], ["Si", 0.3331, 0.0001, 0.5316], ["Si", 0.1671, 0.1682, 0.5319], ["Si", 0.333, 0.5007, 0.5321], ["Si", 0.5002, 0.8333, 0.5319], ["Si", 0.4993, 0.3338, 0.532], ["Si", 0.6668, 0.6678, 0.5318], ["Si", 0.8332, 0.0013, 0.5313], ["Si", 0.6664, 0.1678, 0.5319], ["Si", 0.8324, 0.5009, 0.5311], ["Si", 0.0011, 0.8345, 0.5315], ["Si", 0.0007, 0.3345, 0.5319], ["C", 0.1667, 0.5, 0.5181], ["C", 0.3333, 0.8333, 0.5181], ["C", 0.1667, 1.0, 0.5181], ["C", 0.3333, 0.3333, 0.5181], ["C", 0.5, 0.6667, 0.5181], ["C", 0.5, 0.1667, 0.5181], ["C", 0.6667, 0.5, 0.5181], ["C", 0.8333, 0.8333, 0.5181], ["C", 0.6667, 1.0, 0.5181], ["C", 0.8333, 0.3333, 0.5181], ["C", 0.0, 0.6667, 0.5181], ["C", 0.0, 0.1667, 0.5181], ["Si", 0.1667, 0.5, 0.4776], ["Si", 0.3333, 0.8333, 0.4776], ["Si", 0.1667, 1.0, 0.4776], ["Si", 0.3333, 0.3333, 0.4776], ["Si", 0.5, 0.6667, 0.4776], ["Si", 0.5, 0.1667, 0.4776], ["Si", 0.6667, 0.5, 0.4776], ["Si", 0.8333, 0.8333, 0.4776], ["Si", 0.6667, 1.0, 0.4776], ["Si", 0.8333, 0.3333, 0.4776], ["Si", 0.0, 0.6667, 0.4776], ["Si", 0.0, 0.1667, 0.4776], ["C", 0.1667, 0.6667, 0.4642], ["C", 0.3333, 0.0, 0.4642], ["C", 0.1667, 0.1667, 0.4642], ["C", 0.3333, 0.5, 0.4642], ["C", 0.5, 0.8333, 0.4642], ["C", 0.5, 0.3333, 0.4642], ["C", 0.6667, 0.6667, 0.4642], ["C", 0.8333, 0.0, 0.4642], ["C", 0.6667, 0.1667, 0.4642], ["C", 0.8333, 0.5, 0.4642], ["C", 0.0, 0.8333, 0.4642], ["C", 0.0, 0.3333, 0.4642], ["Si", 0.1667, 0.6667, 0.4239], ["Si", 0.3333, 0.0, 0.4239], ["Si", 0.1667, 0.1667, 0.4239], ["Si", 0.3333, 0.5, 0.4239], ["Si", 0.5, 0.8333, 0.4239], ["Si", 0.5, 0.3333, 0.4239], ["Si", 0.6667, 0.6667, 0.4239], ["Si", 0.8333, 0.0, 0.4239], ["Si", 0.6667, 0.1667, 0.4239], ["Si", 0.8333, 0.5, 0.4239], ["Si", 0.0, 0.8333, 0.4239], ["Si", 0.0, 0.3333, 0.4239], ["C", 1.0, 0.5, 0.4106], ["C", 0.1667, 0.8333, 0.4106], ["C", 0.0, 0.0, 0.4106], ["C", 0.1667, 0.3333, 0.4106], ["C", 0.3333, 0.6667, 0.4106], ["C", 0.3333, 0.1667, 0.4106], ["C", 0.5, 0.5, 0.4106], ["C", 0.6667, 0.8333, 0.4106], ["C", 0.5, 1.0, 0.4106], ["C", 0.6667, 0.3333, 0.4106], ["C", 0.8333, 0.6667, 0.4106], ["C", 0.8333, 0.1667, 0.4106], ["Si", 1.0, 0.5, 0.3701], ["Si", 0.1667, 0.8333, 0.3701], ["Si", 0.0, 0.0, 0.3701], ["Si", 0.1667, 0.3333, 0.3701], ["Si", 0.3333, 0.6667, 0.3701], ["Si", 0.3333, 0.1667, 0.3701], ["Si", 0.5, 0.5, 0.3701], ["Si", 0.6667, 0.8333, 0.3701], ["Si", 0.5, 1.0, 0.3701], ["Si", 0.6667, 0.3333, 0.3701], ["Si", 0.8333, 0.6667, 0.3701], ["Si", 0.8333, 0.1667, 0.3701], ["C", 0.1667, 0.6667, 0.3567], ["C", 0.3333, 0.0, 0.3567], ["C", 0.1667, 0.1667, 0.3567], ["C", 0.3333, 0.5, 0.3567], ["C", 0.5, 0.8333, 0.3567], ["C", 0.5, 0.3333, 0.3567], ["C", 0.6667, 0.6667, 0.3567], ["C", 0.8333, 0.0, 0.3567], ["C", 0.6667, 0.1667, 0.3567], ["C", 0.8333, 0.5, 0.3567], ["C", 0.0, 0.8333, 0.3567], ["C", 0.0, 0.3333, 0.3567], ["H", 0.1667, 0.6667, 0.3338], ["H", 0.3333, 0.0, 0.3338], ["H", 0.1667, 0.1667, 0.3338], ["H", 0.3333, 0.5, 0.3338], ["H", 0.5, 0.8333, 0.3338], ["H", 0.5, 0.3333, 0.3338], ["H", 0.6667, 0.6667, 0.3338], ["H", 0.8333, 0.0, 0.3338], ["H", 0.6667, 0.1667, 0.3338], ["H", 0.8333, 0.5, 0.3338], ["H", 0.0, 0.8333, 0.3338], ["H", 0.0, 0.3333, 0.3338], ["Si", 0.9979, 0.4988, 0.9996], ["Si", 0.1678, 0.8375, 0.9994], ["Si", 0.9993, 0.0013, 0.0016], ["Si", 0.1665, 0.3341, 0.0002], ["Si", 0.338, 0.6708, 0.9986], ["Si", 0.3312, 0.1656, 0.0004], ["Si", 0.4963, 0.4982, 1.0], ["Si", 0.6699, 0.8346, 0.0006], ["Si", 0.5, 0.0023, 0.9993], ["Si", 0.6674, 0.3361, 0.9997], ["Si", 0.8317, 0.6671, 0.0002], ["Si", 0.8359, 0.1696, 0.9992], ["C", 0.1666, 0.6685, 0.0119], ["C", 0.3333, 0.0008, 0.0136], ["C", 0.1665, 0.1676, 0.014], ["C", 0.3324, 0.501, 0.0132], ["C", 0.5035, 0.8369, 0.013], ["C", 0.4991, 0.3325, 0.0132], ["C", 0.6645, 0.6652, 0.0134], ["C", 0.8339, 0.0026, 0.0139], ["C", 0.6682, 0.1695, 0.0126], ["C", 0.8329, 0.5015, 0.0133], ["C", 0.9992, 0.8331, 0.0134], ["C", 0.0008, 0.3348, 0.0135], ["Si", 0.1667, 0.667, 0.053], ["Si", 0.3333, 0.9999, 0.0537], ["Si", 0.1667, 0.167, 0.0541], ["Si", 0.3331, 0.5003, 0.0535], ["Si", 0.5006, 0.834, 0.0534], ["Si", 0.4999, 0.333, 0.0537], ["Si", 0.666, 0.6662, 0.0538], ["Si", 0.8332, 0.0008, 0.0539], ["Si", 0.6671, 0.1672, 0.0533], ["Si", 0.8332, 0.5002, 0.0537], ["Si", 1.0, 0.833, 0.0538], ["Si", 0.0002, 0.3336, 0.0537], ["C", 0.1667, 0.5, 0.0671], ["C", 0.3333, 0.8333, 0.0671], ["C", 0.1667, 1.0, 0.0671], ["C", 0.3333, 0.3333, 0.0671], ["C", 0.5, 0.6667, 0.0671], ["C", 0.5, 0.1667, 0.0671], ["C", 0.6667, 0.5, 0.0671], ["C", 0.8333, 0.8333, 0.0671], ["C", 0.6667, 1.0, 0.0671], ["C", 0.8333, 0.3333, 0.0671], ["C", 0.0, 0.6667, 0.0671], ["C", 0.0, 0.1667, 0.0671], ["Si", 0.1667, 0.5, 0.1075], ["Si", 0.3333, 0.8333, 0.1075], ["Si", 0.1667, 1.0, 0.1075], ["Si", 0.3333, 0.3333, 0.1075], ["Si", 0.5, 0.6667, 0.1075], ["Si", 0.5, 0.1667, 0.1075], ["Si", 0.6667, 0.5, 0.1075], ["Si", 0.8333, 0.8333, 0.1075], ["Si", 0.6667, 1.0, 0.1075], ["Si", 0.8333, 0.3333, 0.1075], ["Si", 0.0, 0.6667, 0.1075], ["Si", 0.0, 0.1667, 0.1075], ["C", 0.1667, 0.6667, 0.121], ["C", 0.3333, 0.0, 0.121], ["C", 0.1667, 0.1667, 0.121], ["C", 0.3333, 0.5, 0.121], ["C", 0.5, 0.8333, 0.121], ["C", 0.5, 0.3333, 0.121], ["C", 0.6667, 0.6667, 0.121], ["C", 0.8333, 0.0, 0.121], ["C", 0.6667, 0.1667, 0.121], ["C", 0.8333, 0.5, 0.121], ["C", 0.0, 0.8333, 0.121], ["C", 0.0, 0.3333, 0.121], ["Si", 0.1667, 0.6667, 0.1613], ["Si", 0.3333, 0.0, 0.1613], ["Si", 0.1667, 0.1667, 0.1613], ["Si", 0.3333, 0.5, 0.1613], ["Si", 0.5, 0.8333, 0.1613], ["Si", 0.5, 0.3333, 0.1613], ["Si", 0.6667, 0.6667, 0.1613], ["Si", 0.8333, 0.0, 0.1613], ["Si", 0.6667, 0.1667, 0.1613], ["Si", 0.8333, 0.5, 0.1613], ["Si", 0.0, 0.8333, 0.1613], ["Si", 0.0, 0.3333, 0.1613], ["C", 1.0, 0.5, 0.1746], ["C", 0.1667, 0.8333, 0.1746], ["C", 0.0, 0.0, 0.1746], ["C", 0.1667, 0.3333, 0.1746], ["C", 0.3333, 0.6667, 0.1746], ["C", 0.3333, 0.1667, 0.1746], ["C", 0.5, 0.5, 0.1746], ["C", 0.6667, 0.8333, 0.1746], ["C", 0.5, 1.0, 0.1746], ["C", 0.6667, 0.3333, 0.1746], ["C", 0.8333, 0.6667, 0.1746], ["C", 0.8333, 0.1667, 0.1746], ["Si", 1.0, 0.5, 0.2151], ["Si", 0.1667, 0.8333, 0.2151], ["Si", 0.0, 0.0, 0.2151], ["Si", 0.1667, 0.3333, 0.2151], ["Si", 0.3333, 0.6667, 0.2151], ["Si", 0.3333, 0.1667, 0.2151], ["Si", 0.5, 0.5, 0.2151], ["Si", 0.6667, 0.8333, 0.2151], ["Si", 0.5, 1.0, 0.2151], ["Si", 0.6667, 0.3333, 0.2151], ["Si", 0.8333, 0.6667, 0.2151], ["Si", 0.8333, 0.1667, 0.2151], ["C", 0.1667, 0.6667, 0.2285], ["C", 0.3333, 0.0, 0.2285], ["C", 0.1667, 0.1667, 0.2285], ["C", 0.3333, 0.5, 0.2285], ["C", 0.5, 0.8333, 0.2285], ["C", 0.5, 0.3333, 0.2285], ["C", 0.6667, 0.6667, 0.2285], ["C", 0.8333, 0.0, 0.2285], ["C", 0.6667, 0.1667, 0.2285], ["C", 0.8333, 0.5, 0.2285], ["C", 0.0, 0.8333, 0.2285], ["C", 0.0, 0.3333, 0.2285], ["H", 0.1667, 0.6667, 0.2514], ["H", 0.3333, 0.0, 0.2514], ["H", 0.1667, 0.1667, 0.2514], ["H", 0.3333, 0.5, 0.2514], ["H", 0.5, 0.8333, 0.2514], ["H", 0.5, 0.3333, 0.2514], ["H", 0.6667, 0.6667, 0.2514], ["H", 0.8333, 0.0, 0.2514], ["H", 0.6667, 0.1667, 0.2514], ["H", 0.8333, 0.5, 0.2514], ["H", 0.0, 0.8333, 0.2514], ["H", 0.0, 0.3333, 0.2514], ["N", 0.3518, 0.0021, 0.6715], ["O", 0.6941, 0.6788, 0.9184], ["Ca", 0.6303, 0.0889, 0.7669], ["O", 0.8214, 0.6687, 0.9648], ["O", 0.5212, 0.2309, 0.7708], ["Ca", 0.8943, 0.9358, 0.8726], ["O", 0.1672, 0.3235, 0.9648], ["Ca", 0.7061, 0.4673, 0.7651], ["O", 0.6402, 0.7968, 0.7094], ["N", 0.2654, 0.1142, 0.7278], ["O", 0.9227, 0.9218, 0.7319], ["O", 0.5505, 0.2919, 0.6922], ["O", 0.1139, 0.4485, 0.7081], ["O", 0.8389, 0.1778, 0.6212], ["Ca", 0.1195, 0.9653, 0.6528], ["O", 0.6726, 0.3489, 0.964], ["O", 0.6938, 0.8629, 0.6216], ["O", 0.5013, 0.5142, 0.6207], ["N", 0.0147, 0.8116, 0.6956], ["O", 0.0867, 0.9601, 0.78], ["Ca", 0.5392, 0.6891, 0.6521], ["O", 0.5011, 0.3802, 0.9171], ["Ti", 0.8471, 0.3416, 0.9355], ["O", 0.9225, 0.4516, 0.7593], ["N", 0.8161, 0.4855, 0.9158], ["Ti", 0.3412, 0.8271, 0.7462], ["Ca", 0.9255, 0.0449, 0.7685], ["N", 0.9818, 0.089, 0.8243], ["Ca", 0.5908, 0.6979, 0.7576], ["Ca", 0.1617, 0.7941, 0.799], ["N", 0.9913, 0.3218, 0.9135], ["Ti", 0.6879, 0.5102, 0.9362], ["O", 0.4095, 0.4918, 0.6886], ["O", 0.7155, 0.6513, 0.7917], ["O", 0.8555, 0.6855, 0.6197], ["Ca", 0.027, 0.1993, 0.7125], ["O", 0.1563, 0.6322, 0.8915], ["Ti", 0.3351, 0.8423, 0.6427], ["O", 0.0936, 0.3033, 0.7624], ["O", 0.3005, 0.2496, 0.7982], ["Ti", 0.1133, 0.4818, 0.7591], ["Ca", 0.1832, 0.3767, 0.8187], ["Ca", 0.6405, 0.9735, 0.9365], ["O", 0.6945, 0.0217, 0.669], ["O", 0.4989, 0.0114, 0.9649], ["Ti", 0.824, 0.766, 0.7023], ["Ti", 0.0975, 0.9117, 0.7305], ["O", 0.8854, 0.4713, 0.6703], ["Ca", 0.1722, 0.6598, 0.9397], ["Ca", 0.1057, 0.4857, 0.6492], ["O", 0.181, 0.8368, 0.6215], ["N", 0.9985, 0.9946, 0.9647], ["Ca", 0.9705, 0.5805, 0.7126], ["Ti", 0.1383, 0.9983, 0.9425], ["Ca", 0.615, 0.1736, 0.6513], ["Ti", 0.7679, 0.6172, 0.8259], ["O", 0.6946, 0.839, 0.9657], ["Ti", 0.1528, 0.4674, 0.8824], ["Ti", 0.848, 0.0351, 0.6415], ["Ti", 0.8305, 0.8312, 0.9391], ["Ca", 0.4943, 0.1745, 0.9351], ["Ca", 0.8057, 0.2196, 0.8747], ["O", 0.1447, 0.5414, 0.796], ["Ti", 0.7782, 0.038, 0.8222], ["N", 0.7432, 0.6007, 0.7253], ["O", 0.7048, 0.9366, 0.789], ["Ti", 0.9949, 0.182, 0.938], ["O", 0.4905, 0.9913, 0.6206], ["O", 0.6847, 0.1818, 0.9154], ["O", 0.3184, 0.1551, 0.6212], ["N", 0.1465, 0.7747, 0.7459], ["Ti", 0.1449, 0.0693, 0.8112], ["O", 0.3189, 0.7083, 0.6787], ["Ca", 0.9087, 0.4293, 0.8138], ["N", 0.7035, 0.6032, 0.6709], ["O", 0.1705, 0.8554, 0.9639], ["O", 0.17, 0.3469, 0.6224], ["O", 0.4716, 0.4311, 0.7463], ["O", 0.0062, 0.8579, 0.9161], ["O", 0.3482, 0.6799, 0.9647], ["O", 0.726, 0.9869, 0.8592], ["O", 0.1822, 0.1741, 0.9221], ["O", 0.7966, 0.0988, 0.7312], ["O", 0.9573, 0.6576, 0.8292], ["O", 0.2423, 0.0048, 0.8317], ["Ti", 0.332, 0.3668, 0.9372], ["O", 0.4872, 0.4829, 0.9651], ["Ca", 0.3473, 0.3348, 0.6466], ["Ti", 0.3678, 0.2517, 0.7588], ["N", 0.8524, 0.1795, 0.9625], ["O", 0.9851, 0.0067, 0.6194], ["O", 0.7484, 0.6939, 0.8598], ["O", 0.6784, 0.4194, 0.8265], ["O", 0.6737, 0.3627, 0.6216], ["Ti", 0.5877, 0.4824, 0.6996], ["Ca", 0.9596, 0.657, 0.8814], ["Ca", 0.487, 0.1876, 0.8179], ["O", 0.9839, 0.4873, 0.9648], ["O", 0.3077, 0.4834, 0.9148], ["O", 0.3196, 0.1588, 0.9651], ["O", 0.3008, 0.4828, 0.8591], ["N", 0.3319, 0.6398, 0.7437], ["N", 0.3344, 0.6883, 0.6236], ["Ca", 0.5129, 0.5564, 0.8829], ["O", 0.9734, 0.514, 0.6188], ["N", 0.4963, 0.9874, 0.7233], ["Ti", 0.6549, 0.975, 0.7069], ["O", 0.7313, 0.1828, 0.8176], ["Ti", 0.804, 0.5293, 0.6438], ["Ti", 0.3093, 0.5801, 0.7054], ["Ti", 0.4128, 0.0963, 0.7042], ["O", 0.0122, 0.3906, 0.8538], ["O", 0.8511, 0.9943, 0.918], ["O", 0.3979, 0.9053, 0.7814], ["O", 0.975, 0.0813, 0.6708]]}, "structure_after_r2scan": {"lattice_angstrom": [[9.228, 5.328, 0.0], [-9.228, 5.328, 0.0], [0.0, 0.0, 46.83]], "sites_fractional": [["Si", 0.9961, 0.5043, 0.5851], ["Si", 0.1681, 0.8335, 0.5828], ["Si", 0.9996, 0.0031, 0.584], ["Si", 0.1662, 0.3355, 0.5868], ["Si", 0.3322, 0.6685, 0.5873], ["Si", 0.3305, 0.1615, 0.5858], ["Si", 0.4973, 0.5004, 0.5862], ["Si", 0.668, 0.8338, 0.5849], ["Si", 0.5004, 0.0014, 0.5843], ["Si", 0.6663, 0.3387, 0.585], ["Si", 0.8367, 0.6706, 0.5857], ["Si", 0.8343, 0.1678, 0.5857], ["C", 0.1659, 0.6658, 0.5714], ["C", 0.3347, 0.9998, 0.5706], ["C", 0.1667, 0.169, 0.5721], ["C", 0.3321, 0.5021, 0.5726], ["C", 0.5012, 0.8341, 0.5724], ["C", 0.4976, 0.3329, 0.5725], ["C", 0.6673, 0.6671, 0.5727], ["C", 0.8322, 0.0016, 0.5714], ["C", 0.6681, 0.1702, 0.5729], ["C", 0.8312, 0.5029, 0.5712], ["C", 0.0012, 0.8363, 0.5716], ["C", 0.999, 0.3356, 0.573], ["Si", 0.1668, 0.6659, 0.5314], ["Si", 0.3337, 0.0001, 0.531], ["Si", 0.1669, 0.1675, 0.5318], ["Si", 0.3328, 0.5004, 0.5321], ["Si", 0.4998, 0.8327, 0.5318], ["Si", 0.4993, 0.3332, 0.5319], ["Si", 0.6666, 0.6663, 0.5319], ["Si", 0.8329, 0.0004, 0.5312], ["Si", 0.6671, 0.1674, 0.5317], ["Si", 0.8327, 0.5006, 0.5313], ["Si", 1.0, 0.8336, 0.5313], ["Si", 1.0, 0.3336, 0.532], ["C", 0.1667, 0.5, 0.5181], ["C", 0.3333, 0.8333, 0.5181], ["C", 0.1667, 1.0, 0.5181], ["C", 0.3333, 0.3333, 0.5181], ["C", 0.5, 0.6667, 0.5181], ["C", 0.5, 0.1667, 0.5181], ["C", 0.6667, 0.5, 0.5181], ["C", 0.8333, 0.8333, 0.5181], ["C", 0.6667, 1.0, 0.5181], ["C", 0.8333, 0.3333, 0.5181], ["C", 0.0, 0.6667, 0.5181], ["C", 0.0, 0.1667, 0.5181], ["Si", 0.1667, 0.5, 0.4776], ["Si", 0.3333, 0.8333, 0.4776], ["Si", 0.1667, 1.0, 0.4776], ["Si", 0.3333, 0.3333, 0.4776], ["Si", 0.5, 0.6667, 0.4776], ["Si", 0.5, 0.1667, 0.4776], ["Si", 0.6667, 0.5, 0.4776], ["Si", 0.8333, 0.8333, 0.4776], ["Si", 0.6667, 1.0, 0.4776], ["Si", 0.8333, 0.3333, 0.4776], ["Si", 0.0, 0.6667, 0.4776], ["Si", 0.0, 0.1667, 0.4776], ["C", 0.1667, 0.6667, 0.4642], ["C", 0.3333, 0.0, 0.4642], ["C", 0.1667, 0.1667, 0.4642], ["C", 0.3333, 0.5, 0.4642], ["C", 0.5, 0.8333, 0.4642], ["C", 0.5, 0.3333, 0.4642], ["C", 0.6667, 0.6667, 0.4642], ["C", 0.8333, 0.0, 0.4642], ["C", 0.6667, 0.1667, 0.4642], ["C", 0.8333, 0.5, 0.4642], ["C", 0.0, 0.8333, 0.4642], ["C", 0.0, 0.3333, 0.4642], ["Si", 0.1667, 0.6667, 0.4239], ["Si", 0.3333, 0.0, 0.4239], ["Si", 0.1667, 0.1667, 0.4239], ["Si", 0.3333, 0.5, 0.4239], ["Si", 0.5, 0.8333, 0.4239], ["Si", 0.5, 0.3333, 0.4239], ["Si", 0.6667, 0.6667, 0.4239], ["Si", 0.8333, 0.0, 0.4239], ["Si", 0.6667, 0.1667, 0.4239], ["Si", 0.8333, 0.5, 0.4239], ["Si", 0.0, 0.8333, 0.4239], ["Si", 0.0, 0.3333, 0.4239], ["C", 1.0, 0.5, 0.4106], ["C", 0.1667, 0.8333, 0.4106], ["C", 0.0, 0.0, 0.4106], ["C", 0.1667, 0.3333, 0.4106], ["C", 0.3333, 0.6667, 0.4106], ["C", 0.3333, 0.1667, 0.4106], ["C", 0.5, 0.5, 0.4106], ["C", 0.6667, 0.8333, 0.4106], ["C", 0.5, 1.0, 0.4106], ["C", 0.6667, 0.3333, 0.4106], ["C", 0.8333, 0.6667, 0.4106], ["C", 0.8333, 0.1667, 0.4106], ["Si", 1.0, 0.5, 0.3701], ["Si", 0.1667, 0.8333, 0.3701], ["Si", 0.0, 0.0, 0.3701], ["Si", 0.1667, 0.3333, 0.3701], ["Si", 0.3333, 0.6667, 0.3701], ["Si", 0.3333, 0.1667, 0.3701], ["Si", 0.5, 0.5, 0.3701], ["Si", 0.6667, 0.8333, 0.3701], ["Si", 0.5, 1.0, 0.3701], ["Si", 0.6667, 0.3333, 0.3701], ["Si", 0.8333, 0.6667, 0.3701], ["Si", 0.8333, 0.1667, 0.3701], ["C", 0.1667, 0.6667, 0.3567], ["C", 0.3333, 0.0, 0.3567], ["C", 0.1667, 0.1667, 0.3567], ["C", 0.3333, 0.5, 0.3567], ["C", 0.5, 0.8333, 0.3567], ["C", 0.5, 0.3333, 0.3567], ["C", 0.6667, 0.6667, 0.3567], ["C", 0.8333, 0.0, 0.3567], ["C", 0.6667, 0.1667, 0.3567], ["C", 0.8333, 0.5, 0.3567], ["C", 0.0, 0.8333, 0.3567], ["C", 0.0, 0.3333, 0.3567], ["H", 0.1667, 0.6667, 0.3338], ["H", 0.3333, 0.0, 0.3338], ["H", 0.1667, 0.1667, 0.3338], ["H", 0.3333, 0.5, 0.3338], ["H", 0.5, 0.8333, 0.3338], ["H", 0.5, 0.3333, 0.3338], ["H", 0.6667, 0.6667, 0.3338], ["H", 0.8333, 0.0, 0.3338], ["H", 0.6667, 0.1667, 0.3338], ["H", 0.8333, 0.5, 0.3338], ["H", 0.0, 0.8333, 0.3338], ["H", 0.0, 0.3333, 0.3338], ["Si", 0.9985, 0.4971, 0.9995], ["Si", 0.1686, 0.8364, 0.9997], ["Si", 1.0, 0.0001, 0.002], ["Si", 0.1674, 0.333, 0.0006], ["Si", 0.3371, 0.6699, 0.9979], ["Si", 0.333, 0.1653, 0.0005], ["Si", 0.4973, 0.4977, 0.0], ["Si", 0.6699, 0.8327, 0.0009], ["Si", 0.5002, 0.0015, 0.9993], ["Si", 0.6683, 0.3352, 0.9996], ["Si", 0.8323, 0.6658, 0.0004], ["Si", 0.8358, 0.1679, 0.9995], ["C", 0.1667, 0.6671, 0.0119], ["C", 0.334, 0.0001, 0.0136], ["C", 0.1677, 0.1668, 0.014], ["C", 0.3332, 0.501, 0.0129], ["C", 0.5031, 0.8353, 0.0126], ["C", 0.5005, 0.3324, 0.0131], ["C", 0.6653, 0.6642, 0.0134], ["C", 0.8338, 0.0008, 0.014], ["C", 0.6683, 0.1686, 0.0126], ["C", 0.8337, 0.5005, 0.0131], ["C", 0.9997, 0.832, 0.0134], ["C", 0.0015, 0.3336, 0.0135], ["Si", 0.1667, 0.6667, 0.053], ["Si", 0.3335, 0.9999, 0.0538], ["Si", 0.1669, 0.1667, 0.0541], ["Si", 0.3331, 0.5004, 0.0534], ["Si", 0.5005, 0.8336, 0.0533], ["Si", 0.5001, 0.3328, 0.0536], ["Si", 0.666, 0.6659, 0.0538], ["Si", 0.8332, 0.0005, 0.0541], ["Si", 0.667, 0.167, 0.0533], ["Si", 0.8333, 0.5, 0.0537], ["Si", 0.9999, 0.8326, 0.0539], ["Si", 0.0003, 0.3334, 0.0537], ["C", 0.1667, 0.5, 0.0671], ["C", 0.3333, 0.8333, 0.0671], ["C", 0.1667, 1.0, 0.0671], ["C", 0.3333, 0.3333, 0.0671], ["C", 0.5, 0.6667, 0.0671], ["C", 0.5, 0.1667, 0.0671], ["C", 0.6667, 0.5, 0.0671], ["C", 0.8333, 0.8333, 0.0671], ["C", 0.6667, 1.0, 0.0671], ["C", 0.8333, 0.3333, 0.0671], ["C", 0.0, 0.6667, 0.0671], ["C", 0.0, 0.1667, 0.0671], ["Si", 0.1667, 0.5, 0.1075], ["Si", 0.3333, 0.8333, 0.1075], ["Si", 0.1667, 1.0, 0.1075], ["Si", 0.3333, 0.3333, 0.1075], ["Si", 0.5, 0.6667, 0.1075], ["Si", 0.5, 0.1667, 0.1075], ["Si", 0.6667, 0.5, 0.1075], ["Si", 0.8333, 0.8333, 0.1075], ["Si", 0.6667, 1.0, 0.1075], ["Si", 0.8333, 0.3333, 0.1075], ["Si", 0.0, 0.6667, 0.1075], ["Si", 0.0, 0.1667, 0.1075], ["C", 0.1667, 0.6667, 0.121], ["C", 0.3333, 0.0, 0.121], ["C", 0.1667, 0.1667, 0.121], ["C", 0.3333, 0.5, 0.121], ["C", 0.5, 0.8333, 0.121], ["C", 0.5, 0.3333, 0.121], ["C", 0.6667, 0.6667, 0.121], ["C", 0.8333, 0.0, 0.121], ["C", 0.6667, 0.1667, 0.121], ["C", 0.8333, 0.5, 0.121], ["C", 0.0, 0.8333, 0.121], ["C", 0.0, 0.3333, 0.121], ["Si", 0.1667, 0.6667, 0.1613], ["Si", 0.3333, 0.0, 0.1613], ["Si", 0.1667, 0.1667, 0.1613], ["Si", 0.3333, 0.5, 0.1613], ["Si", 0.5, 0.8333, 0.1613], ["Si", 0.5, 0.3333, 0.1613], ["Si", 0.6667, 0.6667, 0.1613], ["Si", 0.8333, 0.0, 0.1613], ["Si", 0.6667, 0.1667, 0.1613], ["Si", 0.8333, 0.5, 0.1613], ["Si", 0.0, 0.8333, 0.1613], ["Si", 0.0, 0.3333, 0.1613], ["C", 1.0, 0.5, 0.1746], ["C", 0.1667, 0.8333, 0.1746], ["C", 0.0, 0.0, 0.1746], ["C", 0.1667, 0.3333, 0.1746], ["C", 0.3333, 0.6667, 0.1746], ["C", 0.3333, 0.1667, 0.1746], ["C", 0.5, 0.5, 0.1746], ["C", 0.6667, 0.8333, 0.1746], ["C", 0.5, 1.0, 0.1746], ["C", 0.6667, 0.3333, 0.1746], ["C", 0.8333, 0.6667, 0.1746], ["C", 0.8333, 0.1667, 0.1746], ["Si", 1.0, 0.5, 0.2151], ["Si", 0.1667, 0.8333, 0.2151], ["Si", 0.0, 0.0, 0.2151], ["Si", 0.1667, 0.3333, 0.2151], ["Si", 0.3333, 0.6667, 0.2151], ["Si", 0.3333, 0.1667, 0.2151], ["Si", 0.5, 0.5, 0.2151], ["Si", 0.6667, 0.8333, 0.2151], ["Si", 0.5, 1.0, 0.2151], ["Si", 0.6667, 0.3333, 0.2151], ["Si", 0.8333, 0.6667, 0.2151], ["Si", 0.8333, 0.1667, 0.2151], ["C", 0.1667, 0.6667, 0.2285], ["C", 0.3333, 0.0, 0.2285], ["C", 0.1667, 0.1667, 0.2285], ["C", 0.3333, 0.5, 0.2285], ["C", 0.5, 0.8333, 0.2285], ["C", 0.5, 0.3333, 0.2285], ["C", 0.6667, 0.6667, 0.2285], ["C", 0.8333, 0.0, 0.2285], ["C", 0.6667, 0.1667, 0.2285], ["C", 0.8333, 0.5, 0.2285], ["C", 0.0, 0.8333, 0.2285], ["C", 0.0, 0.3333, 0.2285], ["H", 0.1667, 0.6667, 0.2514], ["H", 0.3333, 0.0, 0.2514], ["H", 0.1667, 0.1667, 0.2514], ["H", 0.3333, 0.5, 0.2514], ["H", 0.5, 0.8333, 0.2514], ["H", 0.5, 0.3333, 0.2514], ["H", 0.6667, 0.6667, 0.2514], ["H", 0.8333, 0.0, 0.2514], ["H", 0.6667, 0.1667, 0.2514], ["H", 0.8333, 0.5, 0.2514], ["H", 0.0, 0.8333, 0.2514], ["H", 0.0, 0.3333, 0.2514], ["N", 0.2931, 0.9064, 0.6742], ["O", 0.7083, 0.6829, 0.916], ["Ca", 0.5944, 0.9888, 0.7693], ["O", 0.8236, 0.668, 0.9646], ["O", 0.4778, 0.1259, 0.775], ["Ca", 0.8641, 0.8514, 0.8769], ["O", 0.1682, 0.3194, 0.9651], ["Ca", 0.6615, 0.3696, 0.7661], ["O", 0.6259, 0.7298, 0.7076], ["N", 0.2549, 0.0334, 0.727], ["O", 0.9197, 0.84, 0.7311], ["O", 0.5433, 0.2083, 0.691], ["O", 0.0777, 0.3453, 0.7026], ["O", 0.8307, 0.1529, 0.6218], ["Ca", 0.0572, 0.8824, 0.6505], ["O", 0.6756, 0.3471, 0.9637], ["O", 0.6826, 0.8388, 0.6209], ["O", 0.4905, 0.4998, 0.6207], ["N", 0.9742, 0.7131, 0.6898], ["O", 0.1149, 0.9388, 0.7822], ["Ca", 0.5202, 0.6651, 0.6528], ["O", 0.5072, 0.3784, 0.9173], ["Ti", 0.8485, 0.3331, 0.9356], ["O", 0.9037, 0.3635, 0.7584], ["N", 0.8244, 0.4833, 0.9162], ["Ti", 0.3105, 0.7306, 0.7426], ["Ca", 0.9055, 0.9487, 0.7703], ["N", 0.9675, 0.0217, 0.829], ["Ca", 0.5471, 0.5926, 0.755], ["Ca", 0.1501, 0.7405, 0.7959], ["N", 0.9963, 0.314, 0.9152], ["Ti", 0.6964, 0.5106, 0.9357], ["O", 0.3882, 0.3891, 0.6926], ["O", 0.7022, 0.5886, 0.7875], ["O", 0.8542, 0.6762, 0.6209], ["Ca", 0.9995, 0.1069, 0.7129], ["O", 0.1638, 0.615, 0.8907], ["Ti", 0.3344, 0.8502, 0.6382], ["O", 0.0738, 0.2018, 0.7598], ["O", 0.2951, 0.1896, 0.8086], ["Ti", 0.0889, 0.3799, 0.7602], ["Ca", 0.1723, 0.3095, 0.8256], ["Ca", 0.6328, 0.961, 0.9373], ["O", 0.6739, 0.9794, 0.6698], ["O", 0.5001, 0.0113, 0.9647], ["Ti", 0.7916, 0.6812, 0.7017], ["Ti", 0.085, 0.8303, 0.7217], ["O", 0.8567, 0.4025, 0.6683], ["Ca", 0.1627, 0.6579, 0.9391], ["Ca", 0.108, 0.4719, 0.6497], ["O", 0.1787, 0.8354, 0.618], ["N", 0.9983, 0.9955, 0.9647], ["Ca", 0.9375, 0.4852, 0.7136], ["Ti", 0.1414, 0.9966, 0.9433], ["Ca", 0.6602, 0.1743, 0.6514], ["Ti", 0.7542, 0.5537, 0.8214], ["O", 0.6941, 0.8345, 0.9658], ["Ti", 0.1556, 0.4456, 0.8853], ["Ti", 0.8294, 0.9943, 0.6412], ["Ti", 0.8343, 0.8308, 0.9407], ["Ca", 0.5014, 0.1749, 0.9351], ["Ca", 0.8235, 0.1518, 0.8798], ["O", 0.1197, 0.4366, 0.7967], ["Ti", 0.762, 0.9676, 0.8259], ["N", 0.7049, 0.5111, 0.7247], ["O", 0.6908, 0.8661, 0.7932], ["Ti", 0.9956, 0.1729, 0.9399], ["O", 0.4962, 0.001, 0.6199], ["O", 0.6893, 0.173, 0.9143], ["O", 0.3213, 0.1426, 0.6199], ["N", 0.1223, 0.6998, 0.742], ["Ti", 0.1404, 0.0104, 0.8177], ["O", 0.3085, 0.605, 0.6816], ["Ca", 0.8909, 0.3545, 0.8131], ["N", 0.6791, 0.5379, 0.6699], ["O", 0.171, 0.8541, 0.9643], ["O", 0.1639, 0.3363, 0.6217], ["O", 0.4285, 0.33, 0.7546], ["O", 0.011, 0.8603, 0.9179], ["O", 0.3426, 0.6803, 0.9638], ["O", 0.699, 0.9055, 0.862], ["O", 0.1857, 0.1698, 0.9223], ["O", 0.7734, 0.0122, 0.7339], ["O", 0.943, 0.5924, 0.8231], ["O", 0.23, 0.9259, 0.8346], ["Ti", 0.3355, 0.3605, 0.9387], ["O", 0.4897, 0.4838, 0.965], ["Ca", 0.3312, 0.3093, 0.6446], ["Ti", 0.3222, 0.1456, 0.7637], ["N", 0.8499, 0.1734, 0.9626], ["O", 0.982, 0.9988, 0.6191], ["O", 0.7353, 0.6211, 0.8565], ["O", 0.6692, 0.3568, 0.8189], ["O", 0.6774, 0.3524, 0.6208], ["Ti", 0.5699, 0.3962, 0.6964], ["Ca", 0.9523, 0.5738, 0.8731], ["Ca", 0.4792, 0.1281, 0.8229], ["O", 0.9851, 0.4834, 0.9647], ["O", 0.3119, 0.4762, 0.9156], ["O", 0.3247, 0.1611, 0.965], ["O", 0.2939, 0.4472, 0.8612], ["N", 0.2872, 0.5347, 0.7435], ["N", 0.3314, 0.6853, 0.6243], ["Ca", 0.5129, 0.544, 0.8832], ["O", 0.9794, 0.5131, 0.6195], ["N", 0.4722, 0.9018, 0.7227], ["Ti", 0.6398, 0.9084, 0.7069], ["O", 0.7189, 0.1143, 0.8212], ["Ti", 0.8099, 0.5069, 0.6438], ["Ti", 0.2731, 0.4666, 0.7057], ["Ti", 0.3958, 0.019, 0.7037], ["O", 0.0, 0.3613, 0.8578], ["O", 0.8504, 0.9931, 0.9172], ["O", 0.3689, 0.7957, 0.778], ["O", 0.9206, 0.9746, 0.6724]]}, "definitions": "The barrier for holes is the channel's valence edge less the insulator's, and that for electrons is the insulator's conduction edge less the channel's. By our own rule, the glass's valence edge passes over one filled level for every 20 anions, which in oxides usually puts it 0.2 to 0.7 eV under the highest, and with nitrogen can put it further. Its conduction edge passes over up to as many empty levels that are spread over fewer than ten atoms.", "run_times": ["r²SCAN and HSE06 on the channel's crystal (8 atoms): 8 s on 16 vCPUs (Intel Xeon).", "melt, quench and vibrations of the glass with PET-MAD, 6 runs (109 atoms): 1,620 to 3,304 s each on 4 vCPUs (AMD EPYC).", "r²SCAN relaxation of the glass in the DFT code, 6 runs (109 atoms): 229 to 858 s each on 16 vCPUs (Intel Xeon).", "levels of the glass in the DFT code, once with HSE06 and twice with dielectric-dependent PBE0, 6 runs (109 atoms): 409 to 822 s each on 16 vCPUs (Intel Xeon).", "melt and quench of the insulator on the channel with PET-MAD, 10 runs (283 atoms): 1,119 to 1,711 s each on 16 vCPUs (AMD EPYC).", "r²SCAN relaxation of the stack in the DFT code, 10 runs (379 atoms): 227 to 653 s each on 16 vCPUs (Intel Xeon)."]}